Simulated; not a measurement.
{"formula": "NiTiO3", "space_group": "R-3", "property": "core-level binding energy in X-ray photoemission", "of": {"line": "Ni 2p3/2"}, "method": {"name": "HSE06 without the valence electrons' spin–orbit coupling, with a core electron taken out of one atom in a supercell of 80 atoms, and the valence electrons relaxed (ΔSCF)", "program": "dft", "known_error": "In our tests without moments, this calculation in HSE06 put 15 measured lines of elements past Ti too low by 0.4 to 2.8 eV, so only differences between one element's crystals should be set against measurements."}, "notes": ["Counted from the valence band's top, an energy tells as much of that top as of the atom's charge, and a spectrum that is counted from the Fermi level would lie higher.", "Whether the hole leaves its atom in the same spin state wasn't checked.", "The energies are the calculation's own, with no measured line to set their scale. In the supercell, the DFT code's search for a lower state of the electrons was off. Satellites, vibrations and surfaces are left out.", "The remaining notes are on the crystal's structure and ground state.", "In our tests on oxides of divalent Mn or Ni, the gap in r²SCAN with a U was mostly too narrow, by up to 1.8 eV.", "r²SCAN+U can choose the wrong magnetic order, or give one to a crystal that really has none."], "structure": {"cell": {"a": 5.042, "c": 13.798}, "sites": [["Ni", "6c", 0, 0, 0.1496], ["Ti", "6c", 0, 0, 0.356], ["O", "18f", 0.0157, 0.7015, 0.2533]], "relaxed_in": "r²SCAN+U (U = 2.4 eV on Ni and 1.4 eV on Ti)", "starting_structure": "a measured one from the Crystallography Open Database"}, "values": {"binding_energy_from_the_valence_band_top_eV": 851.12, "counted_from": "the valence band's top"}, "ground_state": {"method": "r²SCAN+U", "program": "dft", "energy_above_hull_meV_per_atom": 0, "magnetic_order": "antiferromagnetic"}, "notes_on_the_results": {"notes": ["The same calculation in plain r²SCAN gives 856.17 eV. Part of that difference is the core's own, and alike in all of the element's crystals.", "The spins were started in the crystal's antiferromagnetic order, but without its U. The calculated moment on Ni, if it is real, would split the line into a multiplet. The hole's spin is lined up with it in the cheaper way, and only that one energy is given.", "The hole leaves the supercell charged. The DFT code adds 0.37 eV for its periodic images, with the electrons' permittivity of 5.4 to 6.3 that it gives in PBEsol+U."]}, "run_times": {"this_property": ["HSE06 single point (20 atoms, 36 k-points, spin-polarised): 23 s on 16 vCPUs (AMD EPYC).", "PBEsol+U DFPT permittivity and Born charges with their ground state (20 atoms, 49 k-points, 128-point k-mesh for the field's response in a reduced basis, spin-polarised): 3.4 min on 16 vCPUs (AMD EPYC).", "pydefect, image-charge correction: 1 s on 4 vCPUs (AMD EPYC).", "HSE06 ΔSCF core-level binding energy from a ground state and a core-hole run (80 atoms, 9 k-points, spin-polarised): 1.8 h on 16 vCPUs (AMD EPYC).", "r²SCAN+U single point (20 atoms, 36 k-points, spin-polarised): 10 s on 4 vCPUs (AMD EPYC).", "r²SCAN single point (20 atoms, 36 k-points, spin-polarised): 10 s on 4 vCPUs (AMD EPYC).", "r²SCAN ΔSCF core-level binding energy from a ground state and a core-hole run (80 atoms, 9 k-points, spin-polarised): 2.5 min on 16 vCPUs (AMD EPYC).", "Together these used 30 vCPU-hours."]}}